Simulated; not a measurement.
{"formula": "Ni3Ir2Ga3", "space_group": "Cmmm", "property": "magnetic moments under pressure", "method": {"name": "r²SCAN, from cells of slightly less and more volume with the shape and atoms relaxed, at 0 K", "program": "dft", "known_error": "In our tests of r²SCAN on three strongly magnetic metals, the net moment's fall with pressure was within 12% of the measured one in two of them, but three times too small in YFe₂, and in 29 crystals whose d ln m/d ln V was 1 or more, another meta-GGA found no magnetic order in half, and typically differed by a factor of two in the rest."}, "notes": ["The values leave out spin–orbit coupling."], "caution": "The crystal's structure or ground state is in some doubt; see the notes after the results.", "values": {"log_moment_slope_with_log_volume": 4.75, "hydrostatic_bulk_modulus_GPa": 215}, "structure": {"cell": {"a": 6.916, "b": 7.591, "c": 3.861}, "sites": [["Ni", "2a", 0, 0, 0], ["Ni", "4e", 0.25, 0.25, 0], ["Ir", "4h", 0.2751, 0, 0.5], ["Ga", "2b", 0.5, 0, 0], ["Ga", "4j", 0, 0.2202, 0.5]], "relaxed_in": "r²SCAN", "starting_structure": "a calculated one, made by putting other elements into a structure from the Materials Project or the Crystallography Open Database and relaxing it with the learned potential PET-OMat"}, "ground_state": {"method": "r²SCAN", "program": "dft", "energy_above_hull_meV_per_atom": 0, "magnetic_order": "ferromagnetic"}, "notes_on_the_results": {"notes": ["With 2% less and more volume (steps of 0.02 in ln V), and the shape and atoms relaxed, in the same magnetic order, the pressure changes by +4.52 and −4.10 GPa, which is a bulk modulus of 215 GPa. Each 1% of volume changes a by 0.30%, b by 0.35% and c by 0.35%.", "The integral of the spin density's size, which is 0.13 μB per atom, changes by −9.82% when squeezed and by +9.18% when stretched, so d ln m/d ln V is 4.75. The net moment changes by −0.065 and +0.059 μB per formula unit.", "The remaining notes are on the crystal's structure and ground state.", "DFT often gives a metal weak moments that the real one lacks, so this one's may not be real.", "Spin–orbit coupling takes the ground state's largest spin moment from 0.35 to 0.23 μB."]}, "run_times": {"this_property": ["r²SCAN relaxation in a fixed cell, 6 runs (8 atoms, 900 k-points, spin-polarised): from 15 s (2 steps) to 33 s (3 steps) on 16 vCPUs, summing to 2.3 min."]}}